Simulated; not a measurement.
{"formula": "NaCa2Al2(PO4)2(OH)F4·2H2O", "space_group": "P2_1/m", "property": "relaxed structure and formation energy", "method": {"name": "r²SCAN", "program": "dft", "known_error": "On oxides and halides in our tests, it missed measured formation enthalpies by 0.07 eV per atom and volumes by 1% on average. Its competing phases and elements may have used any of our builds. Put on one zero, their energies agreed within 0.13 meV per atom in nine of ten, but about one magnetic run in fifty ended in another state."}, "notes": ["The hull is built from a list of measured and predicted phases of these elements, in the same method. Most of those were relaxed by a learned potential and then loosely by DFT, which in a few left the potential's cell as it was.", "A label such as H1 counts that element's sites, in the structure's order.", "Our list of phases has no other structure of this formula, so none was compared.", "The gap in r²SCAN is typically 20 to 30% too narrow, by our tests."], "structure": {"cell": {"a": 5.434, "b": 10.684, "c": 9.465, "beta": 105.44}, "sites": [["Na", "2e", 0.2077, 0.25, 0.1886], ["Ca", "4f", 0.2415, 0.5828, 0.645], ["Al", "4f", 0.2257, 0.5938, 0.2418], ["H", "2e", 0.9642, 0.25, 0.6416], ["H", "4f", 0.1729, 0.5184, 0.9387], ["H", "4f", 0.2268, 0.1214, 0.895], ["P", "2e", 0.3697, 0.25, 0.5448], ["P", "2e", 0.6417, 0.25, 0.0097], ["O", "2e", 0.0816, 0.25, 0.4724], ["O", "2e", 0.3517, 0.25, 0.9741], ["O", "2e", 0.5219, 0.25, 0.4291], ["O", "2e", 0.7646, 0.25, 0.1763], ["O", "2e", 0.8977, 0.25, 0.728], ["O", "4f", 0.1326, 0.0421, 0.8558], ["O", "4f", 0.2612, 0.6337, 0.0565], ["O", "4f", 0.4414, 0.1317, 0.6443], ["F", "4f", 0.1401, 0.5317, 0.4035], ["F", "4f", 0.3396, 0.0587, 0.214]], "relaxed_in": "r²SCAN", "before_relaxation": {"source": "a measured one from the Crystallography Open Database", "space_group": "P2_1/m", "cell": {"a": 5.444, "b": 10.692, "c": 9.454, "beta": 105.5}, "sites": [["Na", "2e", 0.2083, 0.25, 0.1885], ["Ca", "4f", 0.24, 0.5829, 0.6452], ["Al", "4f", 0.2267, 0.5938, 0.2424], ["H", "2e", 0.985, 0.25, 0.669], ["H", "4f", 0.162, 0.508, 0.926], ["H", "4f", 0.218, 0.112, 0.882], ["P", "2e", 0.3715, 0.25, 0.5438], ["P", "2e", 0.6415, 0.25, 0.0087], ["O", "2e", 0.0854, 0.25, 0.4699], ["O", "2e", 0.3535, 0.25, 0.9748], ["O", "2e", 0.5248, 0.25, 0.4292], ["O", "2e", 0.765, 0.25, 0.1754], ["O", "2e", 0.8962, 0.25, 0.7287], ["O", "4f", 0.1304, 0.0419, 0.8554], ["O", "4f", 0.2654, 0.634, 0.0577], ["O", "4f", 0.4416, 0.132, 0.6433], ["F", "4f", 0.1395, 0.5328, 0.4032], ["F", "4f", 0.3392, 0.0587, 0.215]]}}, "values": {"formation_energy_eV_per_atom": -2.671, "energy_above_hull_meV_per_atom": 0, "cohesive_energy_eV_per_atom": 5.1, "band_gap_eV": 6.43, "gap_is_direct": true, "least_direct_gap_eV": 6.43, "density_g_per_cm3": 2.99, "volume_Å3_per_atom": 9.81, "magnetic_order": "none", "dimensions_of_bonding": 3, "is_polar": false, "nearest_neighbours_Å": {"H–O": 0.98, "P–O": 1.52, "Al–F": 1.79, "Na–F": 2.16, "Ca–F": 2.27}, "neighbours": {"Na": "2 F at 2.16 Å and 4 O (3 at 2.36 to 2.45 and 1 at 2.94 Å) [1 more O at 3.06 Å]", "Ca": "3 F (1 at 2.27, 1 at 2.33 and 1 at 2.35 Å) and 5 O at 2.41 to 2.60 Å [CaF₃O₅ square antiprism]", "Al": "2 F at 1.79 and 1.84 Å and 4 O at 1.85 to 2.00 Å [AlF₂O₄ octahedron, angles 82 to 99°]", "H1": "1 O at 0.98 Å, facing 1 O at 1.88 Å (O–H···O 178°)", "H2 and H3": "1 O at 0.99 to 1.01 Å, facing 1 O at 1.62 to 1.65 Å (O–H···O 170 to 172°)", "P1 and P2": "4 O at 1.52 to 1.56 Å", "O1": "1 P at 1.53 Å, 2 Ca at 2.54 Å and 1 Na at 2.94 Å", "O2": "1 P at 1.52 Å and 1 Na at 2.36 Å", "O3 and O4": "1 P at 1.54 Å, 2 Ca at 2.41 to 2.47 Å and 1 Na at 2.38 to 2.45 Å", "O5": "1 H at 0.98 Å and 2 Al at 1.85 Å (Al–O–Al 129°)", "O6": "2 H at 0.99 and 1.01 Å (106° apart), 1 Al at 2.00 Å and 1 Ca at 2.60 Å", "O7": "1 P at 1.55 Å and 1 Al at 1.86 Å (P–O–Al 134°)", "O8": "1 P at 1.56 Å, 1 Al at 1.89 Å (P–O–Al 124°) and 1 Ca at 2.54 Å", "F1": "1 Al at 1.84 Å and 2 Ca at 2.27 and 2.35 Å", "F2": "1 Al at 1.79 Å, 1 Na at 2.16 Å and 1 Ca at 2.33 Å"}, "shortest_distances_of_other_pairs_Å": {"Na–P": 3.09, "Al–Al": 3.34, "Ca–Al": 3.38, "Na–Ca": 3.48, "Ca–Ca": 3.57, "Na–Al": 3.71}, "lowest_mixture_of_other_formulas": [{"formula": "NaAl(PO4)F", "space_group": "C2/c", "share_of_atoms": 0.296, "formation_energy_eV_per_atom": -2.944, "structure_is_from": "the Materials Project"}, {"formula": "AlPO4·2H2O", "space_group": "P2_1/c", "share_of_atoms": 0.222, "formation_energy_eV_per_atom": -1.968, "structure_is_from": "the Materials Project"}, {"formula": "CaF2", "space_group": "Fm-3m", "share_of_atoms": 0.13, "formation_energy_eV_per_atom": -4.245, "structure_is_from": "the Materials Project"}, {"formula": "Ca5(PO4)3F", "space_group": "P6_3/m", "share_of_atoms": 0.13, "formation_energy_eV_per_atom": -3.257, "structure_is_from": "the Materials Project"}, {"formula": "H2O", "space_group": "Cmc2_1", "share_of_atoms": 0.111, "formation_energy_eV_per_atom": -1.045, "structure_is_from": "the Materials Project"}, {"formula": "Al(OH)2F", "space_group": "P2_1/c", "share_of_atoms": 0.111, "formation_energy_eV_per_atom": -2.342, "structure_is_from": "our own calculations"}], "energy_above_that_mixture_meV_per_atom": -12}, "measured": ["Measured at an unlisted temperature: a = 5.444 Å, b = 10.692 Å, c = 9.454 Å and β = 105.50° (The Canadian Mineralogist 17, 93, 1979; COD 9004145). The relaxed volume is 0.1% smaller. In the measured cell, the relaxed fractional coordinates put every atom but H within 0.04 Å of its measured place, and every H within 0.26 Å. A measured place of H is often rough, above all where it was found with X-rays, which hardly see H and put it too near the atom that it is bonded to.", "Measured: density 2.98 g/cm³ (morinite, single crystal).", "Measured: density 2.962 g/cm³ (morinite).", "Measured: volume 9.82 Å³/atom (diffraction)."], "notes_on_the_results": {"notes": ["DFT reaches this structure both by itself and after a learned potential has taken the relaxation's first steps. No distortion of lower symmetry was looked for, except any that an order of spins or orbitals brings, so the crystal may be unstable against one.", "Through its 4 O and 2 F, Na shares edges with 4 Ca and 1 P, and corners with 2 Al and 2 P. Through its 5 O and 3 F, Ca shares a face with 1 Ca, edges with 2 Na, 1 Ca and 2 Al, and corners with 1 Al and 4 P. Through its 4 O and 2 F, Al shares edges with 2 Ca, and corners with 1 Na, 1 Ca, 1 Al (Al–O–Al 129°) and 2 P. Through its 4 O, P1 shares an edge with 1 Na, and corners with 6 Ca and 2 Al. Through its 4 O, P2 shares corners with 2 Na, 2 Ca and 2 Al.", "The formation energy is relative to bcc Na, fcc Ca, fcc Al, H₂ molecules, black P (measured enthalpies usually start from red P or else from white P, which lies higher), O₂ molecules and F₂ molecules.", "The relaxed crystal is itself among the listed phases, one from the Materials Project, and the Materials Project or the COD lists a sample in its space group.", "No moments survive from a start with parallel spins.", "The band gap is direct, at Γ."]}, "run_times": {"relaxation_and_ground_state": ["The learned potential PET-MAD, first guess at the structure, which DFT may not use (54 atoms): 32 s on 4 vCPUs (AMD EPYC).", "r²SCAN single point, 3 runs (54 atoms): from 16 s (24 k-points, spin-polarised) to 21 s (72 k-points) on 16 vCPUs (AMD EPYC), summing to 53 s.", "r²SCAN relaxation, 2 runs (54 atoms): 14 s (12 k-points, 7 steps) and 21 s (24 k-points, 6 steps) on 16 vCPUs (AMD EPYC).", "r²SCAN single point with band energies, 2 runs (54 atoms, 24 k-points): 9 s (bands at 5 k-points) and 36 s (bands at 71 k-points) on 16 vCPUs (AMD EPYC).", "Together these used 38 vCPU-minutes."]}}